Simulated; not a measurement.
{"formula": "TaNbB2", "space_group": "Amm2", "property": "Bader charges", "method": {"name": "r²SCAN, with Bader's analysis of the density", "program": "our DFT code", "known_error": "In our tests on over 100 crystals, our DFT code's and VASP's mean charges of an element differed by 0.01 e in the median, and by about 0.3 e at most, in perchlorates, where our DFT code's match a calculation with all the electrons."}, "notes": ["A Bader charge is not an oxidation state: in a salt it's usually smaller, and in an alloy it also counts how the atoms share the space.", "Our own script averages the atoms' charges, and gives any maximum of the density on a bond between two like atoms of a non-metal or metalloid to those atoms.", "Electrons between the atoms, as in an electride, count as an atom's unless the density has a maximum there.", "The values leave out spin–orbit coupling."], "structure": {"cell": {"a": 3.161, "b": 3.288, "c": 8.713}, "sites": [["Ta", "2a", 0, 0, 0], ["Nb", "2b", 0.5, 0, 0.2907], ["B", "2a", 0, 0, 0.7041], ["B", "2b", 0.5, 0, 0.5857]], "relaxed_in": "r²SCAN", "starting_structure": "a calculated one from the Alexandria database"}, "values": {"mean_charges_e": {"Ta": 1.14, "Nb": 1.09, "B": -1.11}, "mean_basin_volumes_Å3": {"Ta": 13.2, "Nb": 12.7, "B": 9.7}}, "ground_state": {"method": "r²SCAN", "program": "our DFT code", "energy_above_hull_meV_per_atom": 0, "magnetic_order": "none"}, "run_times": {"this_property": ["Our DFT code, r²SCAN single point with Bader charges (4 atoms, 4,480 k-points): 30 s on 4 vCPUs (AMD EPYC)."]}}